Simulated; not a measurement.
{"formula": "CaGeSiO5", "space_group": "C2/c", "property": "doping limits", "method": {"name": "r²SCAN supercells of the charged native defects, at one k-point, corrected for their size, and set against HSE06's band edges", "program": "VASP 6.6.1, with our DFT code for the band edges and the permittivity, and pydefect 0.10.1 for the correction", "known_error": "Where two crystals' limits differed by 0.75 eV or more, the one with the lower value had reached the higher measured carrier density in 26 of 26 p-type pairs, mostly against three oxides, and 36 of 47 n-type ones, and in wide gaps the limits can be too hopeful by 0.7 eV or more."}, "notes": ["The limits are from vacancies of Ca, Ge, Si and O; the vacancy of a whole SiO₄ ion; interstitial Ca, Ge, Si and O; the antisites O on Ca, O on Si, O on Ge, Ca on O, Si on O, Si on Ca, Ge on O, Ge on Ca, Ca on Ge and Ge on Si. Net charges are in brackets, with any spin. With its electrons paired, each is taken at its usual charges, or, if it has none, at growing charges of both signs, up to one that is too great for it, and beyond 4 only as far as its ions' full charges lead. Unpaired electrons are tried where one of those states has a level for them. A listed state needn't be the defect's stable one anywhere in the gap, and at a high charge may include carriers that the host traps beside it. No molecular ion was calculated as an interstitial. The supercell has 80 atoms, and its images lie 9.6 Å apart. There, at one mean-value k-point, away from Γ, VASP relaxed 172 defect structures with PBEsol, and then, with r²SCAN, each defect's best at each charge that it held. A relaxation stops, often at its first step in the second functional, once it is predicted to gain under 4 meV more in the first or 8 meV in the second, and that gain is counted. One that runs out of steps may have up to 50 meV left. The size correction (after Kumagai and Oba) uses a static permittivity of 9.5 to 11.9 by axis.", "A limit is the Fermi level at which the first of these native defects costs nothing, and says nothing of whether a dopant dissolves or is shallow.", "The remaining notes are on the crystal's structure and ground state.", "The gap in r²SCAN is typically 20 to 30% too narrow, by our tests."], "caution": "Some of these results are doubtful; see the notes after them.", "values": {"host_band_gap_eV": 5.72, "p_type_limit_above_valence_band_eV": 1.33, "n_type_limit_below_conduction_band_eV": 1.17, "growth_for_these_limits": "the best for each doping"}, "structure": {"cell": {"a": 6.483, "b": 8.606, "c": 6.767, "beta": 113.52}, "sites": [["Ca", "4e", 0, 0.3326, 0.25], ["Ge", "4a", 0, 0, 0], ["Si", "4e", 0, 0.6843, 0.25], ["O", "4e", 0, 0.0714, 0.25], ["O", "8f", 0.1014, 0.2063, 0.6121], ["O", "8f", 0.1887, 0.433, 0.9148]], "relaxed_in": "r²SCAN", "starting_structure": "a calculated one from the Open Quantum Materials Database"}, "ground_state": {"method": "r²SCAN", "program": "our DFT code", "energy_above_hull_meV_per_atom": 0, "magnetic_order": "none"}, "notes_on_the_results": {"notes": ["Aligned by the mean electrostatic potential, HSE06's valence-band top lies 0.87 eV below r²SCAN's, and its conduction-band bottom 0.32 eV above r²SCAN's, whose gap is 4.53 eV with the supercell's settings. The chemical potentials are bounded by the crystal's competing phases, calculated in our DFT code with r²SCAN at 0 K, and by O₂ at 1000 K and 1 bar, with free energies from CODATA and the NIST-JANAF tables. Any lower form of its own formula is ignored.", "p-type limit: 1.33 eV, counted from the valence-band top into the gap. With the Fermi level there, the O vacancy (2+) costs nothing. This is in the growth that favours p-type doping most, with chemical potentials, counted from the elements at 0 K, of −6.08 eV for Ca, −3.35 eV for Ge, −7.01 eV for Si and −1.10 eV for O, in equilibrium with O₂ gas at 1000 K and 1 bar, solid CaGe₂O₅ from the Materials Project and solid CaSiO₃ from the Materials Project.", "In that growth, with the Fermi level at the valence-band top, the formation energies, in the order in which the donors would pin it, are −2.66 eV for the O vacancy (2+), −4.07 eV for the SiO₄ vacancy (4+), −2.26 eV for Ca on O (4+), −0.92 eV for the SiO₄ vacancy (3+, spin 1/2), −1.19 eV for interstitial Ge (4+), −0.38 eV for Ge on Ca (2+), −0.60 eV for interstitial Si (4+), −0.48 eV for Ge on O (4+), −0.44 eV for Ge on O (6+), −0.24 eV for Ge on O (5+, spin 1/2), −0.08 eV for Si on O (6+), 0.43 eV for interstitial Ca (2+), 0.78 eV for interstitial Ge (3+, spin 1/2), 0.58 eV for Si on Ca (2+), 1.05 eV for Ca on O (3+, spin 1/2), 2.13 eV for Si on O (5+, spin 1/2), 2.47 eV for Si on O (4+), 2.77 eV for Ge on O (3+, spin 1/2), 2.85 eV for interstitial Si (3+, spin 1/2), 2.33 eV for interstitial Ge (2+), 3.71 eV for Si on O (3+, spin 1/2), 1.50 eV for the O vacancy (+, spin 1/2), 1.55 eV for Ge on Ca (+, spin 1/2), 3.49 eV for Ge on O (2+), 3.94 eV for Ca on O (2+), 4.97 eV for Si on O (2+), 5.00 eV for O on Si (2+), 4.00 eV for Si on Ca (+, spin 1/2), 5.96 eV for O on Si (+, spin 1/2), 6.79 eV for interstitial Ge (+, spin 1/2), 7.42 eV for Ca on O (+, spin 1/2), 7.57 eV for Ge on O (+, spin 1/2) and 8.53 eV for O on Ge (+, spin 1/2). Where a defect costs more at a greater charge, by these energies it never takes that charge with the Fermi level in the gap. For a lower form of Si on O (6+) there is only a rough estimate from PBEsol, by which it would pin the Fermi level later. Around the O vacancy (2+), its nearest Si (at first 1.63 Å away) moves about 0.95 Å outwards, and its nearest Ge (at first 1.95 Å away) moves about 0.35 Å outwards.", "n-type limit: 1.17 eV, counted from the conduction-band bottom into the gap. With the Fermi level there, the Ca vacancy (2−) costs nothing. This is in the growth that favours n-type doping most, with chemical potentials, counted from the elements at 0 K, of −4.40 eV for Ca, 0.00 eV for Ge, −3.66 eV for Si and −2.78 eV for O, in equilibrium with elemental Ge, solid CaGe₂O₅ from the Materials Project and solid CaSiO₃ from the Materials Project.", "In that growth, with the Fermi level at the conduction-band bottom, the formation energies, in the order in which the acceptors would pin it, are −2.35 eV for the Ca vacancy (2−), −1.91 eV for the Si vacancy (4−), −0.91 eV for Ca on Ge (2−), −1.81 eV for O on Ca (4−), −1.32 eV for the Ge vacancy (4−), −0.09 eV for interstitial O (2−), 0.23 eV for the Si vacancy (3−, spin 1/2), 0.68 eV for O on Ca (3−, spin 1/2), 0.65 eV for Ge on Si (2−), 3.90 eV for O on Ge (6−), 2.76 eV for O on Ge (4−), 3.70 eV for O on Ge (5−, spin 1/2), 3.13 eV for O on Si (4−), 5.43 eV for Ge on O (4−), 4.39 eV for O on Ge (3−, spin 1/2), 4.45 eV for O on Si (3−, spin 1/2), 1.71 eV for the Ca vacancy (−, spin 1/2), 3.85 eV for O on Ca (2−), 4.49 eV for Ge on O (2−), 9.12 eV for Si on O (4−), 2.69 eV for interstitial O (−, spin 1/2), 5.79 eV for Ca on O (2−), 2.91 eV for Ca on Ge (−, spin 1/2), 9.45 eV for Ca on O (3−, spin 1/2), 6.94 eV for O on Si (2−), 7.03 eV for O on Ge (2−, spin 1), 7.99 eV for Si on O (2−), 4.84 eV for Ge on O (−, spin 1/2), 5.08 eV for O on Ca (−, spin 1/2), 8.25 eV for Si on O (−, spin 1/2), 9.66 eV for O on Si (−, spin 1/2) and 10.39 eV for O on Ge (−, spin 1/2). Where a defect costs more at a greater charge, by these energies it never takes that charge with the Fermi level in the gap. For the Ge vacancy (3−), a lower form of O on Ge (4−), Ca on O (4−) and a lower form of Si on O (4−) there is only a rough estimate from PBEsol, by which each would pin the Fermi level later. Around the Ca vacancy (2−), its 7 nearest O (at first 2.25 to 2.52 Å away) move about 0.1 Å outwards.", "HSE06 often falls short in a gap this wide. DD-RSH-CAM, a hybrid whose exact exchange follows the crystal's screening in r²SCAN, puts the band edges 7.7 eV apart, by our DFT code and without spin–orbit coupling. In oxides that is often 0.5 eV or more too wide. With its edges in place of HSE06's, the same defects would give a p-type limit of 2.70 eV and an n-type limit of 1.77 eV. In our tests on four oxides and nitrides, published n-type limits lay within about 0.2 eV of DD-RSH-CAM's, and three p-type ones between the two hybrids'.", "O on Ca (2+), O on Ca (+), O on Si (4+), O on Si (3+), O on Ge (2+), Ca on O (5+) and Ge on O (7+) are left out, since each doesn't hold that charge here, and takes electrons from the valence band or from distant atoms. O on Si (6−), O on Si (5−), Ca on O (−), Si on O (3−), Ge on O (3−) and Ge on Si (−) are left out, since each doesn't hold that charge here, and gives electrons to the conduction band or to distant atoms. Whether a defect holds a charge was tested only in PBEsol or r²SCAN, so a state that is left out might be held with the Fermi level between r²SCAN's band edge and HSE06's."]}, "run_times": {"this_property": ["Our DFT code, r²SCAN single point (16 atoms, 63 k-points): 8 s on 4 vCPUs (AMD EPYC).", "Our DFT code, HSE06 single point with band energies (16 atoms, 30 k-points, bands at 1 k-point): 46 s on 16 vCPUs (AMD EPYC).", "Our DFT code, r²SCAN single point with band energies (16 atoms, 135 k-points, bands at 4 k-points): 15 s on 4 vCPUs (AMD EPYC).", "Our DFT code, r²SCAN DFPT Γ-point phonons, permittivity and Born charges with their ground state (16 atoms, 63 k-points, further k-points of its own for the field's response): 18 s on 16 vCPUs (AMD EPYC).", "pydefect, finite-size charge corrections, 240 runs: 2 to 4 s each on 4 vCPUs, summing to 9.1 min.", "Our DFT code, r²SCAN DFPT permittivity and Born charges with their ground state (16 atoms, 63 k-points, further k-points of its own for the field's response): 14 s on 16 vCPUs (AMD EPYC).", "Our DFT code, RPA@r²SCAN dielectric matrix at one q-point with its ground state (16 atoms, 3 k-points, 722 empty bands, 150 eV screening cutoff): 11 s on 16 vCPUs (AMD EPYC).", "Our DFT code, DD-RSH-CAM single point (16 atoms, 30 k-points): 36 s on 16 vCPUs (AMD EPYC).", "Our DFT code, DD-RSH-CAM's screened stand-in single point with band energies (16 atoms, 30 k-points, bands at 1 k-point): 44 s on 16 vCPUs (AMD EPYC).", "Its runs, timed or not, include those on the perfect crystal, and any on an element, but not those behind its hull of competing phases."]}}